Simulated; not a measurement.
{"formula": "SrCuAu4In2", "space_group": "R-3m", "property": "electric field gradients and quadrupole couplings", "method": {"name": "r²SCAN", "program": "dft", "known_error": "These runs use's own PAW data, which differ from the ground state's."}, "notes": ["The gradients are for atoms at rest. Vzz is the tensor's principal value of largest size. A coupling is the size of eQVzz/h, for the isotope's tabulated quadrupole moment Q (Stone, IAEA, INDC(NDS)-0833, 2021). A site's number counts its element's sites in the structure's order.", "Spin–orbit coupling is left out, which can move the gradients at and beside Au and In. In our tests it moved some heavy elements' by next to nothing, and Bi's in Bi₂Se₃ by over half."], "caution": "Some of these results are doubtful; see the notes after them.", "values": {"sites": {"Sr": {"Vzz_1e21_V_per_m2": -0.11, "asymmetry": 0.0, "isotope": "87Sr", "quadrupole_coupling_size_MHz": 0.816, "highest_NQR_line_MHz": 0.136}, "Cu": {"Vzz_1e21_V_per_m2": 1.22, "asymmetry": 0.0, "isotope": "63Cu", "quadrupole_coupling_size_MHz": 6.51, "highest_NQR_line_MHz": 3.25}, "Au1": {"Vzz_1e21_V_per_m2": 8.21, "asymmetry": 0.0, "Vzz_axis": "along c (towards a neighbouring In)", "isotope": "197Au", "quadrupole_coupling_size_MHz": 109, "highest_NQR_line_MHz": 54.3}, "Au2": {"Vzz_1e21_V_per_m2": 6.14, "asymmetry": 0.0, "Vzz_axis": "along c (towards a neighbouring Cu)", "isotope": "197Au", "quadrupole_coupling_size_MHz": 81.2, "highest_NQR_line_MHz": 40.6}, "In": {"Vzz_1e21_V_per_m2": 4.63, "asymmetry": 0.0, "isotope": "115In", "quadrupole_coupling_size_MHz": 86.4, "highest_NQR_line_MHz": 14.4}}}, "structure": {"cell": {"a": 4.575, "c": 28.304}, "sites": [["Sr", "3a", 0, 0, 0], ["Cu", "3b", 0, 0, 0.5], ["Au", "6c", 0, 0, 0.14], ["Au", "6c", 0, 0, 0.4029], ["In", "6c", 0, 0, 0.2401]], "relaxed_in": "r²SCAN", "starting_structure": "a calculated one from the Alexandria database"}, "ground_state": {"method": "r²SCAN", "program": "dft", "energy_above_hull_meV_per_atom": 81, "magnetic_order": "none"}, "notes_on_the_results": {"notes": ["By Löwdin's projections in the DFT code, Au1's d orbitals hold 9.71 electrons, and dxy + dx²−y² − (dxz + dyz)/2 − dz² is +0.01, with z along the axis of Vzz; Au2's d orbitals hold 9.68 electrons, and dxy + dx²−y² − (dxz + dyz)/2 − dz² is −0.05, with z along the axis of Vzz. These counts move charge from anions to cations, so they compare only between sites with like neighbours, and to about 0.03 electron. A positive imbalance makes Vzz more positive, but uneven p orbitals, which aren't counted, often outweigh it.", "The gradient at Au1 and Au2 is less sure than the known error says. Those of linear gold(I) were 11 to 38% too small, and those of square-planar gold(III) up to 1.9 mm/s off, most of all where the measured one is near zero.", "At Sr, Cu and In, a coarser mesh of k-points may change the gradient by up to a quarter, or by 0.04 × 10²¹ V/m² where it is small."]}, "run_times": {"this_property": ["r²SCAN single point with electric field gradients (8 atoms, 2,700 k-points): 2.8 min on 4 vCPUs (Intel Xeon).", "r²SCAN single point with electric field gradients on a coarser k-mesh as a check (8 atoms, 1,323 k-points): 33 s on 4 vCPUs (Intel Xeon).", "r²SCAN single point (8 atoms, 578 k-points): 54 s on 4 vCPUs (Intel Xeon).", "Together these used 17 vCPU-minutes."]}}